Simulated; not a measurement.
{"formula": "C5H10Cl3MoO2", "space_group": "P-1", "property": "band gap", "method": {"name": "HSE06, without phonons or spin–orbit coupling", "program": "dft", "known_error": "In our one test on a magnet of a 4d or 5d metal HSE06's gap was about 2 eV wider than the measured one, and in 44 magnetic insulators of 3d metals it missed by 0.7 eV on average."}, "notes": ["The least direct gap is taken within one spin.", "Excitations within a partly filled d shell can absorb light far below this gap.", "An atomic sphere holds only a third to three quarters of a 4d or 5d ion's spin.", "Coordinates of k are in the reciprocal axes of the conventional cell.", "The remaining notes are on the crystal's structure and ground state.", "r²SCAN+rVV10 can choose the wrong magnetic order, or give one to a crystal that really has none."], "caution": "The crystal's structure or ground state is in some doubt; see the notes after the results.", "structure": {"cell": {"a": 6.89, "b": 8.693, "c": 9.075, "alpha": 90.86, "beta": 106.89, "gamma": 106.81}, "sites": [["Mo", "2i", 0.1277, 0.4405, 0.339], ["H", "2i", 0.0434, 0.0875, 0.9337], ["H", "2i", 0.0789, 0.0551, 0.7562], ["H", "2i", 0.2951, 0.1028, 0.2262], ["H", "2i", 0.3095, 0.9015, 0.4185], ["H", "2i", 0.337, 0.3522, 0.9988], ["H", "2i", 0.3694, 0.3331, 0.8143], ["H", "2i", 0.3505, 0.9783, 0.0973], ["H", "2i", 0.3917, 0.7832, 0.3065], ["H", "2i", 0.4328, 0.1972, 0.9501], ["H", "2i", 0.4556, 0.9314, 0.7254], ["C", "2i", 0.0656, 0.7682, 0.2314], ["C", "2i", 0.0961, 0.1521, 0.8428], ["C", "2i", 0.2946, 0.8641, 0.2981], ["C", "2i", 0.3221, 0.2653, 0.9048], ["C", "2i", 0.3741, 0.0121, 0.2189], ["O", "2i", -0.0015, 0.3797, 0.7591], ["O", "2i", 0.3494, 0.4976, 0.2907], ["Cl", "2i", 0.1146, 0.728, 0.8798], ["Cl", "2i", 0.1624, 0.2161, 0.4716], ["Cl", "2i", 0.2472, 0.6072, 0.5808]], "relaxed_in": "r²SCAN+rVV10", "starting_structure": "a measured one from the Crystallography Open Database"}, "values": {"band_gap_eV": 2.8, "gap_type": "between opposite spins", "valence_top_at": "zone-boundary point k = (0.5, 0, 0)", "conduction_bottom_at": "zone-boundary point k = (0.5, −0.5, 0)", "least_direct_gap_eV": 3.12, "least_direct_gap_at": "Γ", "sizes_of_the_largest_moments_within_atomic_spheres_μB": {"Mo": 0.38}}, "ground_state": {"method": "r²SCAN+rVV10", "program": "dft", "energy_above_hull_meV_per_atom": 73, "band_gap_eV": 1.61, "magnetic_order": "ferromagnetic", "kind_of_order_is_decided_in_this_method": false}, "notes_on_the_results": {"notes": ["The valence top is in the majority spin, and the conduction bottom in the other.", "The remaining notes are on the crystal's structure and ground state.", "The magnetic order is undecided, since the lowest states are too close to rank with confidence.", "The gap depends on the order: in r²SCAN+rVV10 and on the same k-points, another state, with opposed spins and no net moment, has a gap that is 0.07 eV wider."]}, "run_times": {"this_property": ["HSE06 single point with band energies (42 atoms, 18 k-points, bands at 6 k-points, spin-polarised): 60 s on 16 vCPUs (AMD EPYC)."]}}